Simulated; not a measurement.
{"formula": "BaAu2Al2", "space_group": "I4/mmm", "property": "orbital make-up of the electronic states", "method": {"name": "r²SCAN, with Löwdin's projections of the states", "program": "our DFT code", "known_error": "In our tests on 61 crystals, our DFT code and VASP agreed within 0.05 eV on a centre and 1 point on a share nine times in ten, but another choice of orbitals often changes a share by 10 to 60% of itself, and typically moves a centre by 0.1 eV, or by 0.3 for an early metal's d and 0.7 for a metal's p."}, "notes": ["Our DFT code projects the states on free atoms' orbitals, made orthogonal by Löwdin's method, and our own script averages over energy, so counts and shares are approximate.", "A shell's centre is the mean energy of the middle 80% of its filled states, over all its element's atoms, and its marks are the means around their 10% and 90% points. Its count includes its share of the bonds, so a formally empty shell has one too.", "Energies are from the Fermi level, and states are counted down to −12 eV, or −17 for Ba 5p and Al 3p. A shell may have gaps between its marks, so its centre is a mean and needn't be a level. Weight in a distant band can pull a mark far out, and the centre too.", "Densities of states are of both spins, and are converged to about 5%, except beside narrow peaks and in dips. Those at the Fermi level are averaged over about 0.1 eV, so beside a steep edge they take in its tail.", "The rest of the states lies in shells that aren't named, such as most elements' outer s, or in no orbital, as between the atoms. Most metals' empty p shells aren't projected on, so their neighbours' counts and shares take in part of that weight.", "The empty d shell of Ba is projected on for the shares, and not for the counts.", "The d shell of Ba is wide enough to take in part of the neighbours' states, so its weight at the Fermi level can be too high.", "These states are calculated without spin–orbit coupling, which would split Au 5d and Ba 5p."], "caution": "The crystal's structure or ground state is in some doubt; see the notes after the results.", "structure": {"cell": {"a": 4.455, "c": 11.82}, "sites": [["Ba", "2a", 0, 0, 0], ["Au", "4e", 0, 0, 0.3618], ["Al", "4d", 0, 0.5, 0.25]], "relaxed_in": "r²SCAN", "starting_structure": "a calculated one from the Open Quantum Materials Database"}, "values": {"filled_shells": {"Ba 5p": {"electrons_per_atom": 6.0, "centre_eV": -13.48, "lower_mark_eV": -13.6, "upper_mark_eV": -12.8}, "Au 5d": {"electrons_per_atom": 9.6, "centre_eV": -5.19, "lower_mark_eV": -6.0, "upper_mark_eV": -4.2}, "Al 3p": {"electrons_per_atom": 2.4, "centre_eV": -3.22, "lower_mark_eV": -7.3, "upper_mark_eV": -0.3}}, "states_at_the_fermi_level_per_eV_per_atom": 0.53, "mean_states_per_eV_per_atom_in_ranges_from_the_fermi_level": {"−1.5 to 0 eV": 0.45, "−0.3 to 0 eV": 0.56, "0 to 0.3 eV": 0.49, "0 to 1.5 eV": 0.38}, "shares_at_the_fermi_level_percent": {"Al 3p": 48, "Ba 5d": 24, "Au 5d": 8, "the rest": 20}, "states_at_the_fermi_level_per_eV_per_atom_of_its_element": {"Ba 5d": 0.63, "Au 5d": 0.099, "Al 3p": 0.64}}, "ground_state": {"method": "r²SCAN", "program": "our DFT code", "energy_above_hull_meV_per_atom": 24, "magnetic_order": "none"}, "notes_on_the_results": {"notes": ["Within 1.5 eV of the Fermi level the density of states, per eV and atom and averaged over about 0.1 eV, is highest (0.57) at −0.20 eV. Within 1.5 eV of the Fermi level it is lowest (0.30) at +1.35 eV.", "The remaining notes are on the crystal's structure and ground state.", "The crystal lies 24 meV per atom above another structure of this formula, one built by analogy with a form of BaPt₂Ga₂, in space group C2/c."]}, "run_times": {"this_property": ["Our DFT code, r²SCAN single point with density of states, 2 runs (5 atoms, 9×9×9 k-mesh, 16×16×16 k-mesh for the density of states): 7 to 15 s each on 16 vCPUs.", "Of these, the runs added for the analysis of the shells (methods run: r²SCAN) used 1.9 vCPU-minutes.", "Of these, the runs added for the analysis of the Fermi level (methods run: r²SCAN) used 4.0 vCPU-minutes.", "A calculation may also rest on runs that weren't added for it."]}}